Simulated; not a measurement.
{"material": "Al3Y", "structure_type": "D019", "space_group": "P6_3/mmc (194)", "method": "Plane-wave PAW DFT, on a perfect, fully ordered crystal. r²SCAN, PBEsol and RPBE each relaxed it at 0 K within its space group, and searched its primitive cell for a lower electronic or magnetic state. Each keeps its own lattice. The main method is r²SCAN, whose lattice and moments any further method takes, with no such search. Spin–orbit coupling is left out unless it's named. Each film or square line is a flawless single crystal at 295 K, with the bulk's bands, and with walls that are assumed to scatter every electron diffusely. Grain boundaries, liners, surface states and confinement are left out, so the narrowest widths only show that model's limit. It's solved in the relaxation-time approximation, in which each state takes the transport time of the nearest patch of the Fermi surface in the bulk's full Boltzmann solution for scattering by phonons. A mean is over 192 evenly spread orientations, as for long grains in series.", "lab_check": "This model passed its lab check on elemental metals' films. With diffuse faces the main method differed from 16 measured rises in resistivity of thin single-crystal films, of 6 elemental metals and nearly all from one laboratory, by 39% on average (12 too low), where our limit for passing is 50%, and gave about half of the one magnet's. It differed from 12 less certain values by a factor of 1.5 on average. An earlier study of this model missed a stricter limit on more films. Lines are unchecked. No compound has a firm check.", "conventional_cell_by_method": {"r²SCAN": {"a_A": 6.2972, "c_A": 4.5712}, "PBEsol": {"a_A": 6.215, "c_A": 4.5839}, "RPBE": {"a_A": 6.3497, "c_A": 4.6342}}, "primitive_cell_in_r²SCAN": {"vectors_A": [[6.2972, 0.0, 0.0], [-3.1486, 5.4535, 0.0], [0.0, 0.0, 4.5712]], "fractional_sites": [["Y", 0.3333, 0.6667, 0.25], ["Y", 0.6667, 0.3333, 0.75], ["Al", 0.1449, 0.2898, 0.75], ["Al", 0.7102, 0.8551, 0.75], ["Al", 0.1449, 0.8551, 0.75], ["Al", 0.8551, 0.7102, 0.25], ["Al", 0.2898, 0.1449, 0.25], ["Al", 0.8551, 0.1449, 0.25]]}, "largest_difference_from_a_fuller_solution_on_the_Cartesian_axes_at_5_to_20_nm_percent": {"r²SCAN": 0.9, "PBEsol": 0.7, "RPBE": 0.9, "r²SCAN with spin–orbit coupling": 0.6}, "widths_nm": [2, 3, 4, 5, 7, 10, 15, 20, 30, 50], "mean_resistivity_uohm_cm": {"r²SCAN": {"bulk": 18.2, "film": [64.8, 51.0, 43.6, 39.0, 33.4, 28.9, 25.3, 23.5, 21.6, 20.1], "line": [126.0, 90.8, 72.9, 62.0, 49.4, 39.9, 32.4, 28.7, 25.0, 22.1]}, "PBEsol": {"bulk": 19.8, "film": [62.2, 49.5, 42.8, 38.5, 33.4, 29.4, 26.1, 24.4, 22.8, 21.5], "line": [116.0, 84.1, 68.2, 58.5, 47.4, 38.9, 32.3, 29.0, 25.7, 23.2]}, "RPBE": {"bulk": 20.7, "film": [67.8, 53.7, 46.2, 41.5, 35.8, 31.4, 27.7, 25.9, 24.0, 22.6], "line": [128.0, 92.8, 74.9, 64.1, 51.6, 42.1, 34.7, 31.0, 27.3, 24.5]}, "r²SCAN with spin–orbit coupling": {"bulk": 18.3, "film": [65.1, 51.2, 43.8, 39.1, 33.5, 29.1, 25.4, 23.6, 21.7, 20.2], "line": [127.0, 91.2, 73.1, 62.2, 49.6, 40.1, 32.5, 28.8, 25.1, 22.2]}}, "least_and_most_of_the_orientations_tried_in_r²SCAN_uohm_cm": {"film": {"5 nm": [14.4, 53.0], "10 nm": [12.1, 37.9], "20 nm": [10.7, 29.9]}, "line": {"5 nm": [19.0, 83.2], "10 nm": [14.5, 52.0], "20 nm": [12.0, 36.6]}}, "by_top_face_in_r²SCAN_uohm_cm": {"(0001), with the current along [11-20]": {"film": {"5 nm": 53.0, "10 nm": 37.9, "20 nm": 29.9}, "line": {"5 nm": 75.3, "10 nm": 48.6, "20 nm": 35.1}}, "(0001), with the current at right angles to [11-20]": {"film": {"5 nm": 53.0, "10 nm": 37.9, "20 nm": 29.9}, "line": {"5 nm": 83.2, "10 nm": 52.0, "20 nm": 36.6}}, "(10-10), with the current along [0001]": {"film": {"5 nm": 14.4, "10 nm": 12.1, "20 nm": 10.7}, "line": {"5 nm": 19.0, "10 nm": 14.5, "20 nm": 12.0}}, "(10-10), with the current at right angles to [0001]": {"film": {"5 nm": 40.7, "10 nm": 32.5, "20 nm": 27.8}, "line": {"5 nm": 75.2, "10 nm": 48.6, "20 nm": 35.1}}, "(11-20), with the current along [0001]": {"film": {"5 nm": 14.6, "10 nm": 12.2, "20 nm": 10.8}, "line": {"5 nm": 19.0, "10 nm": 14.5, "20 nm": 12.0}}, "(11-20), with the current at right angles to [0001]": {"film": {"5 nm": 50.9, "10 nm": 36.8, "20 nm": 29.4}, "line": {"5 nm": 83.1, "10 nm": 52.0, "20 nm": 36.6}}, "(10-11), with the current along [-12-10]": {"film": {"5 nm": 50.1, "10 nm": 36.5, "20 nm": 29.4}, "line": {"5 nm": 75.9, "10 nm": 49.0, "20 nm": 35.4}}, "(10-11), with the current at right angles to [-12-10]": {"film": {"5 nm": 39.8, "10 nm": 29.1, "20 nm": 23.1}, "line": {"5 nm": 60.3, "10 nm": 38.5, "20 nm": 27.5}}}, "mean_resistivity_of_a_10_nm_line": {"range_across_methods_as_percent_of_their_mean": 7.9, "over_copper's_in_the_same_functional": {"r²SCAN": 4.91, "PBEsol": 4.85, "RPBE": 4.85, "r²SCAN with spin–orbit coupling": 4.93}}, "mean_resistivity_of_a_5_nm_line": {"range_across_methods_as_percent_of_their_mean": 9.0, "over_copper's_in_the_same_functional": {"r²SCAN": 4.27, "PBEsol": 4.08, "RPBE": 4.15, "r²SCAN with spin–orbit coupling": 4.29}}, "run_times": ["r²SCAN relaxation of the crystal, with a search for lower electronic states, in the DFT code (8 atoms): 48 s on 16 vCPUs (AMD EPYC).", "PBEsol relaxation of the crystal, with a search for lower electronic states, in the DFT code (8 atoms): 38 s on 32 vCPUs (AMD EPYC).", "RPBE relaxation of the crystal, with a search for lower electronic states, in the DFT code (8 atoms): 27 s on 32 vCPUs (AMD EPYC).", "r²SCAN phonons and phonon-limited resistivity, in the DFT code (8 atoms): 543 s on 32 vCPUs (AMD EPYC).", "PBEsol phonons and phonon-limited resistivity, in the DFT code (8 atoms): 307 s on 32 vCPUs (AMD EPYC).", "RPBE phonons and phonon-limited resistivity, in the DFT code (8 atoms): 368 s on 32 vCPUs (AMD EPYC).", "r²SCAN with spin–orbit coupling phonons and phonon-limited resistivity, in the DFT code (8 atoms): 2,504 s on 32 vCPUs (AMD EPYC)."]}